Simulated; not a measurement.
{"step": "Mo(N(CH3)2)4* → Mo(CH3NCH2)(N(CH3)2)3* + H*", "covered_by": "CH3*, 10 in the cell, or 5.7 a nm²", "face": "Mo(110)", "about": "Part of a network of reactions for the thermal atomic layer deposition of Mo on itself. The slab was cut from the crystal at rev-vdW-DF2's lattice (a = 3.149 Å), and is 6.7 Å thick, with its lowest 50% of atoms held. In rev-vdW-DF2's tests of this slab with Cl, CO and an adatom, a finer k-mesh than the energies' moved an energy of adsorption by up to 0.03 eV (1.5%), a wider cell (where the site was the same) by 0.02 eV (0.8%), and more held layers by 0.02 eV (0.9%), where the percentages are of those energies' mean size. ", "method": "Plane-wave PAW DFT in our DFT code. rev-vdW-DF2 made the structures and vibrations, from starts that learned potentials proposed, and r²SCAN+rVV10, optB88-vdW and RPBE are single points on those structures. optB88-vdW is close kin to rev-vdW-DF2, so their agreement shows little. RPBE has no dispersion, so it binds large fragments too weakly, to the slab and to each other. A star marks what is adsorbed. Energies are electronic, with no zero-point energy unless they say so. PET-MAD ran with D3 dispersion. The slab is Mo100, with its lowest 50 atoms held, in a cell of 1.75 nm² by 25 Å, with a dipole correction. Its k-mesh is 2×2 shifted for structures and 3×3 for energies, which are extrapolated from a Gaussian smearing of 0.2 eV. Each energy had a search for lower electronic states. rev-vdW-DF2's also tested for a magnet, and the other methods have spin only where it found one. In a bond or a structure the slab's atoms are marked (s) and the layer's (l), and z is from the slab's highest atom under the layer alone. Atoms count as bonded within 1.22 times the sum of their covalent radii plus 0.1 Å, and hollows of different stacking aren't told apart. Wavenumbers are with the slab held still, so by the reduced mass the stretch of a bond to one of its atoms is too low, by up to about half where that atom is much the lighter. The layer is held still too, so the stretch of a heavy atom's bond to one of its light atoms can be several times too low. The layer's copies are spectators, and whatever the equation names is added to them. Every structure has that same count, which stay whole on the slab but are arranged anew, and its energy is taken against the layer alone, as its own search arranged it, which needn't be the lowest way. What is added can squeeze the spectators into the rest of a small cell, which can cost more than on a wide face at this coverage. Only a metal atom that is added, bare or in a complex, may bond to spectators, and not if one of its ligands is their like. Any other bond to one counts as another species, and so as another step. Whether such a layer would form, or last at a process's temperature, isn't tested here. Each reactant and product is at its lowest found, in a cell of its own with the whole layer. But Mo(N(CH3)2)4* was sought by landing the free molecule, so a lower form may lie behind a barrier. A path may pass through such a form, and the values still count from the given one.", "the_layer_alone_in_rev-vdW-DF2": {"copies_by_their_bonds": {"C to 3 Mo; H to 1 Mo": 10}}, "search": "The learned potential PET-MAD began 18 scans and 40 guesses with the bonds half made, tried tops in 64 further arrangements of the spectators, and refined the lowest. Another search began from a low pose of Mo(N(CH3)2)4* that DFT had relaxed. DFT tried only the lowest few paths, and a lower one may exist. Moves between sites, of the spectators too, are taken to be faster than the step.", "known_errors": ["Against 15 barriers of small molecules on Ru, Rh, Ir and NiAl, derived from measurements (three are those of functionals that match molecular beams, one of them RPBE), the mean absolute error was 0.41 eV (46% of the mean size) in rev-vdW-DF2, 0.50 (55%) in r²SCAN+rVV10, 0.35 (39%) in optB88-vdW and 0.16 (18%) in RPBE. On average rev-vdW-DF2 put the 7 from the gas 0.56 eV (77%) too low, the 5 splittings on the surface 0.29 eV (31%) too low and the 3 recombinations 0.28 eV (22%) too high. In rev-vdW-DF2, 29 differences between them of over 0.2 eV (0.87 on average) were 58% off, and 86% had the right sign. So rev-vdW-DF2 missed our pass mark (0.2 eV and 25%, with differences under 50% off and 85% right in sign). RPBE met it. Trends between faces are barely tested. No measured case had a halogen, a precursor or a large ligand, or was on Mo or a silicide.", "In all 26 whole reactions that were checked against tabulated enthalpies (of metal halides, carbonyls and RuO₄), all four methods put the way from the gaseous precursor to the film too far uphill, by a mean 1.6 to 1.9 eV a molecule (47% to 57% of the mean size). Their spread doesn't show this error, and how it's shared among the steps is unknown.", "That check is of clean faces. Among spectators only two values were checked, water's binding among O on Ru and CO's barrier to burning among O on Rh (with 0.44 of a layer, against the measured 0.5), and the mean absolute error was 0.18 eV (20% of the mean size) in rev-vdW-DF2, 0.33 (37%) in r²SCAN+rVV10, 0.18 (21%) in optB88-vdW and 0.27 (30%) in RPBE. These are too few for a pass.", "A lower arrangement may exist. A fragment that is no step's reactant has seldom had such a start.", "Of 161 random states and tops on covered faces, a search twice as long from another seed found one lower by over 0.1 eV for 29 (18%), by 1.12 eV at most, and only a higher one for 25. It found one for 1 of the 2 that had none.", "In 14 random cases with no spin in the narrower cells, VASP's r²SCAN+rVV10 gave the saddles' heights over their two ends within 0.008 eV of this program's on average (1.0% of their mean size), and 0.04 eV at worst."], "outcome": "The top is a saddle that was converged on DFT's forces, with a negative curvature along its mode. DFT relaxations from its two sides gave the structures before and after it. Those could stop at 0.05 eV/Å, so either may be a shelf and no true minimum.", "top_above_the_reactants_eV": {"covered": {"rev-vdW-DF2": 0.29, "r²SCAN+rVV10": 0.28, "optB88-vdW": 0.38, "RPBE": 0.4, "range": "0.12 eV, 36% of their mean size (0.10 eV without RPBE)"}, "clean": {"rev-vdW-DF2": 0.39, "r²SCAN+rVV10": 0.44, "optB88-vdW": 0.45, "RPBE": 0.21}}, "top_above_the_free_molecule_eV": {"covered": {"rev-vdW-DF2": -0.35, "r²SCAN+rVV10": -0.52, "optB88-vdW": -0.52, "RPBE": 3.91, "range": "4.43 eV, 334% of their mean size (0.17 eV without RPBE)", "signs": "differ, but only by RPBE's"}, "clean": {"rev-vdW-DF2": -3.62, "r²SCAN+rVV10": -3.97, "optB88-vdW": -3.53, "RPBE": -0.26}}, "rise_of_the_top_from_the_clean_face_eV": {"rev-vdW-DF2": 3.27, "r²SCAN+rVV10": 3.44, "optB88-vdW": 3.0, "RPBE": 4.17, "range": "1.17 eV, 34% of their mean size (0.44 eV without RPBE)", "signs": "agree"}, "rates": {"about": "By transition-state theory, at kT/h over the highest in free energy of the top and the two sides, with no tunnelling, diffusion or count of equivalent paths. Where two fragments meet, a constant is per site, and is to be multiplied by both coverages. The adsorbate's atoms vibrate harmonically on a rigid slab, with imaginary modes and those under 50 cm⁻¹ raised to that, which understates the entropy of what is loosely bound. They leave out the layer's own vibrations and the entropy of its arrangements. The products apart have no energy here, so no rise to them is counted.", "°C": [200, 300, 400], "forward": {"rev-vdW-DF2_zero_point_change_to_the_top_eV": -0.12, "rev-vdW-DF2_prefactor_over_the_top_at_300_°C_per_s": "1.6e+12", "log10_rate_constant_per_s": {"rev-vdW-DF2": [10.4, 10.7, 11.0], "r²SCAN+rVV10": [10.5, 10.9, 11.1], "optB88-vdW": [9.5, 10.0, 10.4], "RPBE": [9.2, 9.8, 10.2], "range": [1.3, 1.1, 0.9], "range_without_RPBE": [1.0, 0.9, 0.7]}}, "from_the_gas": {"about": "Of an ideal gas that is trapped at every collision, and then either leaves or takes this step, on 15 sites a nm². It assumes a free way to where the path begins, which may be a ready hole in the layer, so the real chance may be orders of magnitude lower.", "collisions_per_site_and_s_at_10_Pa": [4900.0, 4400.0, 4100.0], "log10_chance_per_collision_if_the_way_in_is_free": {"rev-vdW-DF2": [-6.3, -6.9, -7.4], "r²SCAN+rVV10": [-4.4, -5.4, -6.1], "optB88-vdW": [-4.4, -5.4, -6.0], "RPBE": [-51.6, -44.4, -39.2], "range": [47.2, 39.0, 33.2], "range_without_RPBE": [1.9, 1.5, 1.4]}}}, "in_rev-vdW-DF2": {"apart": {"Mo(N(CH3)2)4*": "Mo to 3 Mo; N to 1 Mo (×3); H to 1 Mo"}, "along_the_path": {"before": {"eV_against_the_top_on_the_structures_mesh": -0.28, "parting_C20–H21_Å": 1.16, "bonded": "Mo to 3 Mo; N to 1 Mo (×3); C to 1 Mo; H to 1 Mo"}, "top": {"eV_against_the_top_on_the_structures_mesh": 0.0, "parting_C20–H21_Å": 1.51, "bonded": "Mo to 3 Mo; N to 1 Mo (×3); C to 1 Mo; H to 1 Mo"}, "after": {"eV_against_the_top_on_the_structures_mesh": -0.79, "parting_C20–H21_Å": 2.49, "bonded": "Mo to 3 Mo; N to 1 Mo (×3); C to 2 Mo; H to 3 Mo"}}, "at_the_top": {"bonds_to_the_slab_Å": {"Mo1–Mo(s)": [2.62, 2.73, 2.92], "N6–Mo(s)": [2.27], "N15–Mo(s)": [2.31], "C20–Mo(s)": [2.44], "H21–Mo(s)": [1.82], "N24–Mo(s)": [2.19]}, "own_bonds_Å": {"Mo1–N6": 2.14, "C2–N6": 1.46, "N6–C7": 1.48, "Mo1–N15": 2.08, "C11–N15": 1.48, "N15–C16": 1.47, "Mo1–N24": 2.21, "C20–N24": 1.44, "N24–C25": 1.46, "Mo1–N33": 2.07, "C29–N33": 1.45, "N33–C34": 1.46}, "bader_charge_e": -0.95, "bader_charges_e": {"Mo1": 1.29, "C2": 0.31, "N6": -1.09, "C7": 0.3, "C11": 0.3, "N15": -1.08, "C16": 0.3, "C20": 0.14, "N24": -1.09, "C25": 0.3, "C29": 0.33, "N33": -1.03, "C34": 0.33}, "work_function_eV": {"the_layer_alone": 3.5, "with_it": 3.36}, "wavenumbers_cm-1": "982i 63 78 89 111 116 126 146 161 174 196 202 213 214 219 222 233 239 249 255 258 264 283 288 300 308 319 330 347 357 382 387 425 448 464 516 524 532 535 626 726 894 906 917 928 976 992 994 1018 1044 1052 1054 1076 1082 1087 1089 1096 1102 1108 1119 1139 1172 1174 1182 1200 1337 1362 1367 1368 1374 1378 1387 1392 1403 1409 1411 1417 1419 1423 1429 1432 1435 1443 1444 1449 1453 1460 1672 2544 2793 2832 2842 2855 2859 2864 2875 2900 2915 2918 2921 2968 2968 2970 2976 2987 3031 3058 3062 3066 3076 3097", "to_the_nearest_spectators_Å": ["H23–H(l) 1.82", "H9–H(l) 1.85", "H8–H(l) 1.93"], "structure_Å": "Mo1 0.00 0.00 2.33; C2 -1.39 2.90 2.75; H3 -2.30 2.50 2.26; H4 -1.27 3.95 2.42; H5 -1.57 2.93 3.85; N6 -0.20 2.13 2.39; C7 0.89 2.77 3.14; H8 0.98 3.82 2.83; H9 1.85 2.27 2.95; H10 0.70 2.75 4.22; C11 -1.82 -1.97 3.35; H12 -2.66 -2.66 3.17; H13 -0.88 -2.51 3.19; H14 -1.84 -1.65 4.41; N15 -1.92 -0.79 2.47; C16 -2.93 0.09 3.08; H17 -3.78 -0.52 3.43; H18 -3.31 0.81 2.34; H19 -2.53 0.62 3.96; C20 1.84 -2.76 2.23; H21 2.99 -3.13 1.34; H22 2.44 -3.12 3.09; H23 0.86 -3.24 2.26; N24 1.75 -1.33 2.13; C25 2.96 -0.73 2.69; H26 3.24 -1.21 3.65; H27 3.88 -0.87 2.03; H28 2.83 0.34 2.85; C29 -0.29 0.73 5.36; H30 -0.84 1.56 4.91; H31 -1.00 0.15 5.99; H32 0.46 1.15 6.06; N33 0.34 -0.13 4.37; C34 0.98 -1.21 5.10; H35 0.26 -1.69 5.80; H36 1.35 -2.00 4.44; H37 1.82 -0.85 5.72; Mo(s) -1.71 -0.98 0.18; Mo(s) 1.02 -0.91 0.10; Mo(s) 0.13 1.68 0.19; Mo(s) 1.93 -3.48 -0.10; H(l) 0.19 -4.91 2.59; H(l) 3.33 1.88 1.90; H(l) 2.41 4.76 1.93"}}, "notes": ["In RPBE the reactant lies above the free molecule at this structure, so barriers and rates from that state mean little there."], "doubts": ["The barrier to getting through the layer from the gas has no estimate here, and may be what limits this step.", "Some of these results are doubtful; see the notes after them."], "notes_on_the_results": {"doubts": ["In rev-vdW-DF2 1 of 4 starts of Mo(N(CH3)2)4* on the clean face didn't stay as they were. The lowest of those became Mo(N(CH3)2)3* + N(CH3)2*, 0.15 eV above the given state, which may be short-lived."]}, "run_times": ["a search for a fragment's layers with the learned potential PET-MAD (188 atoms): 8,677 s on 16 vCPUs (Intel Xeon).", "anneals by molecular dynamics, and relaxations with a learned potential, and not DFT (140 atoms): 128 s on one shared H100.", "relaxations with a learned potential, and not DFT (140 atoms): 3 s on one shared H100.", "rev-vdW-DF2 relaxation of a slab in our DFT code, 4 runs (140 atoms): 132 to 286 s each on 16 vCPUs (AMD EPYC, Intel Xeon).", "rev-vdW-DF2 single point on a slab in our DFT code, with a search for lower electronic states, 3 runs (140 atoms): 81 to 1,208 s each on 16 vCPUs (AMD EPYC, Intel Xeon).", "a search for a fragment's poses with the learned potential PET-MAD (137 atoms): 849 s on 16 vCPUs (AMD EPYC).", "a search for a step's saddles with the learned potential PET-MAD, 3 runs (137 to 177 atoms): 700 to 3,483 s each on 16 vCPUs (AMD EPYC, Intel Xeon).", "a search for a fragment's poses among spectators with the learned potential PET-MAD (177 atoms): 2,888 s on 16 vCPUs (Intel Xeon).", "rev-vdW-DF2 search for a saddle and its ends in our DFT code, with the learned potential PET-MAD choosing the steps, 2 runs (177 atoms): 2,681 to 6,824 s each on 16 vCPUs (AMD EPYC, Intel Xeon).", "r²SCAN+rVV10 single point on a slab in our DFT code, with a search for lower electronic states, 2 runs (140 to 177 atoms): 522 to 563 s each on 16 vCPUs (Intel Xeon).", "optB88-vdW single point on a slab in our DFT code, with a search for lower electronic states, 2 runs (140 to 177 atoms): 108 to 193 s each on 16 vCPUs (AMD EPYC, Intel Xeon).", "RPBE single point on a slab in our DFT code, with a search for lower electronic states, 2 runs (140 to 177 atoms): 157 to 292 s each on 16 vCPUs (AMD EPYC, Intel Xeon).", "a run of our DFT code that needed more memory (177 atoms): 311 s on 16 vCPUs (AMD EPYC).", "rev-vdW-DF2 single point on a slab in our DFT code, with a search for lower electronic states (177 atoms): 1,115 s on 32 vCPUs (Intel Xeon).", "rev-vdW-DF2 force constants of an adsorbate by finite differences in our DFT code, 7 runs (177 atoms): 1,651 to 3,741 s each on 16 vCPUs (AMD EPYC, Intel Xeon)."]}